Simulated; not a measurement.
{"formula": "KFeTc2O8", "space_group": "C2/m", "property": "relaxed structure and formation energy", "method": {"name": "r²SCAN+U (U = 2.5 eV on Fe)", "program": "dft", "known_error": "On oxides and halides with a U in our tests, it missed measured formation enthalpies by 0.03 eV per atom and volumes by 1% on average. Its competing phases and elements may have used any of our builds. Put on one zero, their energies agreed within 0.13 meV per atom in nine of ten, but about one magnetic run in fifty ended in another state."}, "notes": ["A learned potential took the relaxation's first steps, and DFT finished it. No distortion of lower symmetry was looked for, except any that an order of spins or orbitals brings, so the crystal may be unstable against one.", "The hull is built from a list of measured and predicted phases of these elements, in the same method. Most of those were relaxed by a learned potential and then loosely by DFT, which in a few left the potential's cell as it was.", "The energies of the metals with a U, and of O₂, F₂ and Cl₂, each have a shift that is fitted to measured formation enthalpies.", "The density takes Tc's mass number as 98.", "The states at the Fermi level are averaged over about 0.1 eV.", "A label such as O1 counts that element's sites, in the structure's order.", "The formation energy is relative to bcc K, Fe's fitted energy, hcp Tc and O₂'s fitted energy.", "Our list of phases has no other structure of this formula, so none was compared.", "Technetium has no stable isotope, so this crystal is radioactive.", "r²SCAN+U can choose the wrong magnetic order, or give one to a crystal that really has none.", "With a U, an order of the d orbitals can distort a crystal far more than it really does."], "caution": "Some of these results are doubtful; see the notes after them.", "structure": {"cell": {"a": 9.944, "b": 5.709, "c": 7.012, "beta": 90.12}, "sites": [["K", "2a", 0, 0, 0], ["Fe", "2c", 0, 0, 0.5], ["Tc", "4i", 0.3328, 0, 0.2455], ["O", "4i", 0.1659, 0, 0.3209], ["O", "4i", 0.3362, 0, 0.0004], ["O", "8j", 0.0851, 0.2501, 0.6706]], "relaxed_in": "r²SCAN+U (U = 2.5 eV on Fe)", "before_relaxation": {"source": "a calculated one from the Alexandria database", "space_group": "P-3m1", "cell": {"a": 5.827, "c": 7.275}, "sites": [["K", "1a", 0, 0, 0], ["Fe", "1b", 0, 0, 0.5], ["Tc", "2d", "1/3", "2/3", 0.2512], ["O", "2d", "1/3", "2/3", 0.0114], ["O", "6i", 0.1673, 0.8327, 0.3293]]}}, "values": {"formation_energy_eV_per_atom": -1.721, "energy_above_hull_meV_per_atom": 100, "band_gap_eV": 0.0, "states_at_fermi_level_per_eV_per_atom": 0.29, "unenhanced_sommerfeld_coefficient_mJ_per_K2_per_mol_of_atoms": 0.69, "density_g_per_cm3": 3.49, "volume_Å3_per_atom": 16.58, "magnetic_order": "ferromagnetic", "kind_of_order_is_decided_in_this_method": false, "net_moment_μB_per_formula_unit": 3.0, "dimensions_of_bonding": 3, "is_polar": false, "nearest_neighbours_Å": {"Tc–O": 1.72, "Fe–O": 2.04, "K–O": 2.79}, "neighbours": {"K": "12 O (6 at 2.79 to 2.85 and 6 at 3.29 to 3.34 Å)", "Fe": "6 O (4 at 2.04 and 2 at 2.07 Å) [FeO₆ octahedron]", "Tc": "4 O (1 at 1.72, 1 at 1.74 and 2 at 1.75 Å) [TcO₄ tetrahedron]", "O1": "1 Tc at 1.74 Å, 1 Fe at 2.07 Å (Tc–O–Fe 160°) and 1 K at 2.79 Å", "O2": "1 Tc at 1.72 Å and 3 K (2 at 3.29 and 1 at 3.34 Å)", "O3": "1 Tc at 1.75 Å, 1 Fe at 2.04 Å (Tc–O–Fe 164°) and 1 K at 2.85 Å"}, "shortest_distances_of_other_pairs_Å": {"K–Fe": 3.51, "K–Tc": 3.73, "Fe–Tc": 3.75}, "lowest_mixture_of_other_formulas": [{"formula": "KTcO4", "space_group": "I4_1/a", "share_of_atoms": 0.5, "formation_energy_eV_per_atom": -1.949, "structure_is_from": "the Materials Project"}, {"formula": "FeTc2O8", "space_group": "C2/m", "share_of_atoms": 0.183, "formation_energy_eV_per_atom": -1.624, "structure_is_by_analogy": true}, {"formula": "Fe2O3", "space_group": "R-3c", "share_of_atoms": 0.167, "formation_energy_eV_per_atom": -1.703, "structure_is_from": "the Materials Project"}, {"formula": "TcO2", "space_group": "P2_1/c", "share_of_atoms": 0.15, "formation_energy_eV_per_atom": -1.766, "structure_is_from": "the Materials Project"}], "energy_above_that_mixture_meV_per_atom": 100}, "notes_on_the_results": {"notes": ["The crystal's structure is within 0.1 Å of space group P-3m1.", "The crystal's relaxation began in space group P-3m1 with 12 atoms in the primitive cell, and didn't keep that symmetry.", "Through its 6 O, Fe shares corners with 6 Tc. Through its 4 O, Tc shares corners with 3 Fe. That count leaves out K.", "The magnetic order is undecided, since the lowest states are too close to rank with confidence.", "The starting structure's symmetry leaves electrons in a partly filled degenerate level, so strains that split it were tried too, and led to this state.", "Occupations of the d shells' natural orbitals, out of 1 for each spin, with U = 2.5 eV on Fe: Fe, majority 0.99 × 3, 0.97 × 2 and minority 0.85, 0.13, 0.12, 0.07 × 2.", "The electrons with a U may settle in several states, and this is the lowest that a search found in this cell. The orbitals with a U have less symmetry than the starting structure, and the atoms were free to follow.", "Its Fermi level lies about 0.4 eV above a gap of about 0.4 eV, with 1 electron between them for every 12 atoms.", "The crystal comes out as a metal with its U, which suits insulators: a U favours moments, and an order of charges or orbitals that would open a gap can be missed."]}, "run_times": {"relaxation_and_ground_state": ["The learned potential PET-OMat, first guess at the structure, which DFT may not use (12 atoms): 13 s on 4 vCPUs (AMD EPYC).", "r²SCAN+U single point, 23 runs (12 atoms): from 3 s (5×5×5 k-mesh, light settings) to 15 s (96 k-points, spin-polarised, light settings) on 4 vCPUs, summing to 3.6 min.", "r²SCAN+U single point, 16 runs (spin-polarised): from 8 s (24 atoms, 72 k-points, light settings) to 44 s (48 atoms, 60 k-points, light settings) on 16 vCPUs, summing to 4.9 min.", "r²SCAN+U search for the lowest filling of the orbitals, 3 runs (12 atoms, 18 k-points, spin-polarised, light settings): 11 s to 1.8 min each on 4 vCPUs, summing to 3.2 min.", "r²SCAN+U relaxation, 4 runs (12 atoms, spin-polarised): from 24 s (240 k-points, 6 steps) to 2.7 min (192 k-points, 13 steps) on 16 vCPUs (Intel Xeon), summing to 5.2 min.", "r²SCAN+U single point with band energies, 2 runs (12 atoms, 480 k-points, spin-polarised): 15 s (bands at 12 k-points) and 23 s (bands at 320 k-points) on 16 vCPUs (AMD EPYC).", "Together these used 3.3 vCPU-hours."]}}